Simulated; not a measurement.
{"formula": "SnGe2Si", "space_group": "I-42d", "property": "effective masses", "method": {"name": "r²SCAN without spin–orbit coupling or phonons, as the bare bands' conductivity masses, averaged over each edge's carriers at 300 K", "program": "The DFT code and BoltzTraP2 26.3.1", "known_error": "In our tests against HSE06 with spin–orbit coupling, r²SCAN's mean masses were 8% off for the electrons of 12 semiconductors and 13% off for the holes of nine, which were mostly too light."}, "notes": ["A carrier's mass is the harmonic mean over directions.", "The distance to the next band is the least at one k-point, among the states within 0.1 eV of the edge.", "Spin–orbit coupling on its heavy atoms can change the masses markedly.", "Coordinates of k are in the reciprocal axes of the conventional cell."], "caution": "Some of these results are doubtful; see the notes after them.", "values": {"electron_mass_mₑ": 0.16, "electron_masses_by_direction_mₑ": {"in the ab plane": 0.15, "along c": 0.19}, "electron_density_of_states_mass_mₑ": 0.75, "effective_density_of_conduction_states_at_300_K_per_cm3": 1.6e+19, "conduction_bottom_at": "zone-boundary point k = (0.5, 0.5, 0)", "distance_to_the_next_conduction_band_eV": 0.0, "hole_mass_mₑ": 0.26, "hole_masses_by_direction_mₑ": {"in the ab plane": 0.27, "along c": 0.25}, "hole_density_of_states_mass_mₑ": 0.61, "effective_density_of_valence_states_at_300_K_per_cm3": 1.2e+19, "valence_top_at": "Γ", "distance_to_the_next_valence_band_eV": 0.0}, "structure": {"cell": {"a": 5.837, "c": 11.575}, "sites": [["Sn", "4a", 0, 0, 0], ["Ge", "8d", 0.2837, 0.25, 0.125], ["Si", "4b", 0, 0, 0.5]], "relaxed_in": "r²SCAN", "starting_structure": "a calculated one from the Alexandria database"}, "ground_state": {"method": "r²SCAN", "program": "dft", "energy_above_hull_meV_per_atom": 38, "magnetic_order": "none"}, "notes_on_the_results": {"notes": ["Two bands meet at the conduction bottom.", "HSE06 puts the conduction bottom near k = (0, 0, 0.34), so the electrons' masses may differ from these.", "The remaining notes are on the crystal's structure and ground state.", "At its size, the gap in r²SCAN is typically 20 to 40% too narrow, by our tests, and can be under half the real one."]}, "run_times": {"this_property": ["r²SCAN single point with band energies (8 atoms, 147 k-points, bands at 30 k-points): 9 s on 4 vCPUs (AMD EPYC).", "r²SCAN single point with band energies, 5 runs (8 atoms, 147 k-points): from 6 s (bands at 141 k-points) to 20 s (bands at 320 k-points) on 16 vCPUs (AMD EPYC), summing to 68 s.", "BoltzTraP2, band interpolation and Boltzmann transport (8 atoms, 7 bands, 639 irreducible k-points): 24 s on 4 vCPUs (AMD EPYC).", "Together these used 20 vCPU-minutes."]}}